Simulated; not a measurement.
{"formula": "PbYb2S4", "space_group": "Pnma", "property": "surface energy and work function", "of": {"face": "(0 0 1)", "termination": "Pb, with S at 1.93 Å, S at 2.05 Å and 2 Yb at 3.37 Å beneath it as cut"}, "method": {"name": "r²SCAN+rVV10 on a slab", "program": "dft", "known_error": "In our r²SCAN tests on four faces of Fe and Ni, work functions were 0.25 to 1.0 eV too low, and Fe's mean surface energy matched measurement; other magnets' are untested."}, "notes": ["The slab was started in the crystal's magnetic order, and no other was tried at the face.", "Its f electrons can settle in other orbitals than the crystal's, which isn't checked directly. In our tests that moved a metal's surface energy by about 0.1 J/m², and made an oxide's far too high.", "The surface stress is rough: in our test on one face of a metal, it went from 0.8 to 1.9 N/m with the mesh and the thickness.", "The moments are sizes, for each element's outermost atoms, however deep those lie. Each is within a sphere whose radius is about 0.4 of its atom's shortest bond, so a change in that bond at the face changes the value by that alone.", "The cut isn't flat, but goes round some atoms.", "The cut breaks 12.3 Pb–S (2.73 to 3.10 Å) and 4.1 Yb–S (2.73 Å) bonds per nm², for the two new faces together.", "The slab is bare and stoichiometric. A learned potential (PET-OMat) chose its cut and starting positions, from which r²SCAN+rVV10 relaxed it, with its middle held. A reconstruction may have been missed, and no other thickness was tried.", "The values leave out spin–orbit coupling.", "The remaining notes are on the crystal's structure and ground state.", "r²SCAN binds trivalent Yb too weakly, by about 0.6 eV for each Yb atom beyond its usual error, and divalent YbCl₂ by 0.4, in our tests against measurement. It also puts Yb's filled 4f levels too high, which narrows the gap of a compound of divalent Yb or closes it.", "r²SCAN+rVV10 can give a metal moments that are too large, or that the real one lacks, and can choose the wrong order."], "caution": "Some of these results are doubtful; see the notes after them.", "structure": {"cell": {"a": 11.668, "b": 4.196, "c": 13.86}, "sites": [["Pb", "4c", 0.2464, 0.25, 0.1426], ["Yb", "4c", 0.0459, 0.25, 0.8863], ["Yb", "4c", 0.155, 0.25, 0.3847], ["S", "4c", 0.0066, 0.25, 0.5316], ["S", "4c", 0.0306, 0.25, 0.2179], ["S", "4c", 0.2425, 0.25, 0.7906], ["S", "4c", 0.3518, 0.25, 0.5004]], "relaxed_in": "r²SCAN+rVV10", "starting_structure": "a calculated one from the Materials Project", "slab": {"atoms": 28, "thickness_A": 13.9, "surface_cell": {"a": 4.2, "b": 11.67, "gamma": 90.0}}}, "values": {"surface_energy_J_per_m2": null, "work_function_eV": 3.39, "tensile_surface_stress_averaged_over_directions_N_per_m": 0.8, "outer_atoms_move_out_from_slab_middle_A": {"Pb": -0.43}, "moment_within_spheres_of_topmost_atoms_μB": {"Yb": 0.33}, "their_moment_within_spheres_in_the_crystal_μB": {"Yb": 0.4}}, "ground_state": {"method": "r²SCAN+rVV10", "program": "dft", "energy_above_hull_meV_per_atom": 93, "magnetic_order": "ferromagnetic", "kind_of_order_is_decided_in_this_method": false}, "notes_on_the_results": {"notes": ["Relaxed in a learned potential, the crystal would itself distort in this face's cell. That may have lowered the surface energy by up to 0.56 J/m², so it isn't given as a value. The slab's free planes may have distorted too, so its other values are less sure.", "Relaxing forms new Pb–S bonds of 2.51 Å in place of severed ones.", "It moves Pb atoms by up to 1.2 Å, so the values are of a face that has rearranged, and may no longer end as it was cut.", "The final run, on a finer mesh than the relaxation's, leaves forces of up to 0.14 eV/Å, so the moves are rough.", "Another cut of this face, which the learned potential puts about as low or lower, wasn't calculated to the end or failed a check.", "The remaining notes are on the crystal's structure and ground state.", "Another structure of this formula, one from the Materials Project in space group Pnma too but with its atoms arranged differently, lies 46 meV per atom below the crystal.", "The magnetic order is undecided, since the lowest states are too close to rank with confidence.", "With an open 4f shell on Yb, the crystal may really have a gap: in our tests r²SCAN left none in NaYbS₂, to which HSE06 gave 2.2 eV."]}, "run_times": {"this_property": ["The learned potential PET-OMat, first guess at the structure, which DFT may not use (28 atoms): 16 s on 4 vCPUs (AMD EPYC).", "The learned potential PET-OMat, screening and relaxations of candidate slabs, 4 runs: from 2.5 min (at most 96 atoms, 1 face) to 8.5 min (at most 96 atoms, 13 faces) on 16 vCPUs, summing to 21 min.", "r²SCAN+rVV10 relaxation in a fixed cell, 5 runs (spin-polarised, cell with vacuum): from 2.9 min (28 atoms, 36 k-points, 10 steps) to 67 min (84 atoms, 9 k-points, 21 steps) on 16 vCPUs, summing to 2.1 h.", "r²SCAN+rVV10 single point, 6 runs (spin-polarised): from 1.9 min (28 atoms, 65 k-points, cell with vacuum) to 7.5 min (28 atoms, 340 k-points) on 16 vCPUs, summing to 27 min.", "r²SCAN+rVV10 single point, 2 runs (84 atoms, 20 k-points, spin-polarised, cell with vacuum): 13 to 14 min each on 32 vCPUs (Intel Xeon).", "Together these used 60 vCPU-hours.", "These runs were for 5 cuts of its faces together."]}}